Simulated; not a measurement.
{"formula": "Ba3Te2O9", "space_group": "R-3c", "property": "effective masses", "method": {"name": "r²SCAN without spin–orbit coupling or phonons, as the bare bands' conductivity masses, averaged over each edge's carriers at 300 K", "program": "The DFT code and BoltzTraP2 26.3.1", "known_error": "In our tests against HSE06 with spin–orbit coupling, r²SCAN's mean masses were 8% off for the electrons of 12 semiconductors and 13% off for the holes of nine, which were mostly too light."}, "notes": ["A carrier's mass is the harmonic mean over directions.", "The distance to the next band is the least at one k-point, among the states within 0.1 eV of the edge.", "A density-of-states mass gives the effective density of states at 300 K, and can lie under the conductivity mass where a band isn't parabolic.", "The remaining notes are on the crystal's structure and ground state.", "The gap in r²SCAN is typically 20 to 30% too narrow, by our tests."], "values": {"electron_mass_mₑ": 0.48, "electron_masses_by_direction_mₑ": {"in the ab plane": 0.49, "along c": 0.46}, "electron_density_of_states_mass_mₑ": 0.47, "effective_density_of_conduction_states_at_300_K_per_cm3": 8e+18, "conduction_bottom_at": "Γ", "distance_to_the_next_conduction_band_eV": 0.8, "hole_mass_mₑ": 2.8, "hole_masses_by_direction_mₑ": {"in the ab plane": 2.9, "along c": 2.6}, "hole_density_of_states_mass_mₑ": 2.5, "effective_density_of_valence_states_at_300_K_per_cm3": 9.8e+19, "valence_top_at": "Γ", "distance_to_the_next_valence_band_eV": 0.11}, "structure": {"cell": {"a": 10.184, "c": 14.294}, "sites": [["Ba", "18e", 0.3389, 0, 0.25], ["Te", "12c", 0, 0, 0.1489], ["O", "18e", 0.8571, 0, 0.25], ["O", "36f", 0.0024, 0.1664, 0.4072]], "relaxed_in": "r²SCAN", "starting_structure": "a calculated one from the Alexandria database"}, "ground_state": {"method": "r²SCAN", "program": "dft", "energy_above_hull_meV_per_atom": 7, "magnetic_order": "none"}, "notes_on_the_results": {"notes": ["The remaining notes are on the crystal's structure and ground state.", "The crystal lies 7 meV per atom above another structure of this formula, a measured one (COD 1524605) in space group P6_3/mmc."]}, "run_times": {"this_property": ["r²SCAN single point with band energies, 6 runs (28 atoms, 3×3×3 k-mesh): from 10 s (bands at 19 k-points) to 91 s (bands at 320 k-points) on 16 vCPUs, summing to 3.3 min.", "BoltzTraP2, band interpolation and Boltzmann transport (28 atoms, 12 bands, 259 irreducible k-points): 9 s on 4 vCPUs (AMD EPYC).", "Together these used 54 vCPU-minutes."]}}